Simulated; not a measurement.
{"formula": "Sc2SbP", "space_group": "P6_3/mmc", "property": "orbital make-up of the electronic states", "method": {"name": "r²SCAN, with Löwdin's projections of the states", "program": "our DFT code", "known_error": "In our tests on 61 crystals, our DFT code and VASP agreed within 0.05 eV on a centre and 1 point on a share nine times in ten, but another choice of orbitals often changes a share by 10 to 60% of itself, and typically moves a centre by 0.1 eV, or by 0.3 for an early metal's d and 0.7 for a metal's p."}, "notes": ["Our DFT code projects the states on free atoms' orbitals, made orthogonal by Löwdin's method, and our own script averages over energy, so counts and shares are approximate.", "A shell's centre is the mean energy of the middle 80% of its filled states, over all its element's atoms, and its marks are the means around their 10% and 90% points. Its count includes its share of the bonds, so a formally empty shell has one too.", "Energies are from the Fermi level, and states are counted down to −17 eV. A shell may have gaps between its marks, so its centre is a mean and needn't be a level. Weight in a distant band can pull a mark far out, and the centre too.", "Densities of states are of both spins, and are converged to about 5%, except beside narrow peaks and in dips. Those at the Fermi level are averaged over about 0.1 eV, so beside a steep edge they take in its tail.", "The rest of the states lies in shells that aren't named, such as most elements' outer s, or in no orbital, as between the atoms. Most metals' empty p shells aren't projected on, so their neighbours' counts and shares take in part of that weight.", "The d shell of Sc is wide enough to take in part of the neighbours' states, so its weight in the filled states and at the Fermi level can be too high.", "These states are calculated without spin–orbit coupling, which would split Sb 5p."], "structure": {"cell": {"a": 3.92, "c": 13.232}, "sites": [["Sc", "4f", "1/3", "2/3", 0.6095], ["Sb", "2c", "1/3", "2/3", 0.25], ["P", "2a", 0, 0, 0]], "relaxed_in": "r²SCAN", "starting_structure": "a calculated one, made by putting other elements into a structure from the Materials Project or the Crystallography Open Database and relaxing it with the learned potential PET-OMat"}, "values": {"filled_shells": {"Sc 3d": {"electrons_per_atom": 1.8, "centre_eV": -2.41, "lower_mark_eV": null, "upper_mark_eV": -0.7}, "Sb 5s": {"electrons_per_atom": 1.6, "centre_eV": -9.15, "lower_mark_eV": -9.9, "upper_mark_eV": -7.6}, "Sb 5p": {"electrons_per_atom": 3.9, "centre_eV": -2.29, "lower_mark_eV": -4.1, "upper_mark_eV": -0.8}, "P 3p": {"electrons_per_atom": 4.1, "centre_eV": -3.04, "lower_mark_eV": -4.4, "upper_mark_eV": -1.9}}, "states_at_the_fermi_level_per_eV_per_atom": 0.23, "mean_states_per_eV_per_atom_in_ranges_from_the_fermi_level": {"−1.5 to 0 eV": 0.36, "−0.3 to 0 eV": 0.22, "0 to 0.3 eV": 0.3, "0 to 1.5 eV": 0.44}, "shares_at_the_fermi_level_percent": {"Sc 3d": 69, "Sb 5p": 21, "P 3p": 5, "the rest": 5}, "states_at_the_fermi_level_per_eV_per_atom_of_its_element": {"Sc 3d": 0.32, "Sb 5s": 0.001, "Sb 5p": 0.19, "P 3p": 0.05}}, "ground_state": {"method": "r²SCAN", "program": "our DFT code", "energy_above_hull_meV_per_atom": 23, "magnetic_order": "none"}, "notes_on_the_results": {"notes": ["Part of Sc 3d lies far down, among the s bands, which pull its lower mark down to −6.9 eV, so that isn't given as a value.", "Within 1.5 eV of the Fermi level the density of states, per eV and atom and averaged over about 0.1 eV, is highest (0.65) at +0.70 eV. Within 1.5 eV of the Fermi level it is lowest (0.22) at −0.05 eV."]}, "run_times": {"this_property": ["Our DFT code, r²SCAN single point with density of states (8 atoms, 363 k-points, 1,805-point k-mesh for the density of states): 27 s on 4 vCPUs (AMD EPYC)."]}}